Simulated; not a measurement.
{"formula": "GaTa2F11", "space_group": "Ibam", "property": "phonon spectrum", "method": {"name": "harmonic phonons by finite displacements in r²SCAN", "program": "Our DFT code for the forces and phonopy 4.13 for the interpolation, with our own scripts for the force constants and sums", "known_error": "In our tests of r²SCAN, 11 of 136 crystals with a measured structure had an imaginary mode, and in 7 crystals whose lowest mode was at 20i to 73i cm⁻¹, VASP's lay within 9 cm⁻¹ of it."}, "notes": ["The force constants are from frozen waves at 5 distinct wavevectors, on a superlattice that is at least 15 Å across.", "The LO–TO splitting is from Born charges and ε∞ found by perturbation theory in our DFT code with r²SCAN.", "The zone's boundary is listed only where a wave doubles the cell.", "The dispersion's lines are in the reciprocal axes of the conventional cell, and run from Γ up to the wave that doubles the primitive cell. A point with * is interpolated, which is least sure for the lowest branches, and can make a real mode imaginary. At ζ = 0 the longitudinal modes have their shift for that direction.", "A negative frequency is an imaginary one.", "Wavevectors q are in the reciprocal axes of the conventional cell.", "The values leave out spin–orbit coupling.", "The remaining notes are on the crystal's structure and ground state.", "The gap of a halide in r²SCAN is typically 25 to 35% too narrow, by our tests.", "With spin–orbit coupling a gap in r²SCAN is usually too narrow, so it needn't be nearer the real one than the gap without."], "caution": "Some of these results are doubtful; see the notes after them.", "values": {"has_imaginary_modes": true, "most_imaginary_frequency_cm-1": -38, "most_imaginary_at": "Γ", "highest_frequency_cm-1": 701, "optical_frequencies_at_gamma_cm-1": [-38, -19, -16, 29, 34, 35, 41, 43, 48, 49, 51, 53, 54, 54, 59, 62, 63, 72, 80, 85, 92, 106, 111, 121, 143, 149, 169, 180, 192, 198, 198, 200, 200, 203, 207, 221, 222, 230, 245, 246, 246, 247, 253, 269, 269, 274, 282, 289, 298, 299, 302, 307, 313, 339, 339, 348, 349, 394, 401, 446, 464, 495, 518, 529, 540, 553, 556, 560, 563, 567, 580, 582, 586, 589, 593, 593, 611, 680, 683, 691, 701], "frequencies_at_zone_boundary_cm-1": {"q = (0, 0, 1)": [-37, -17, 19, 21, 24, 26, 32, 33, 35, 42, 45, 45, 47, 47, 56, 62, 65, 67, 69, 79, 92, 96, 100, 101, 107, 111, 119, 142, 149, 168, 178, 194, 196, 197, 202, 202, 204, 204, 222, 223, 230, 243, 247, 250, 253, 258, 263, 267, 279, 290, 291, 293, 302, 305, 306, 311, 337, 338, 349, 349, 394, 402, 446, 466, 495, 517, 535, 547, 550, 554, 558, 560, 561, 568, 587, 588, 591, 591, 650, 676, 678, 682, 694, 700], "q = (1/2, 0, 1/2)": [-31, -31, 23, 23, 25, 25, 37, 37, 43, 43, 50, 50, 54, 54, 62, 62, 66, 66, 77, 77, 87, 87, 91, 91, 121, 121, 148, 148, 149, 149, 156, 156, 193, 193, 201, 201, 207, 207, 210, 210, 245, 245, 246, 246, 254, 254, 272, 272, 280, 280, 300, 300, 310, 310, 322, 322, 332, 332, 349, 349, 400, 400, 452, 452, 516, 516, 539, 539, 556, 556, 561, 561, 574, 574, 586, 586, 591, 591, 642, 642, 686, 686, 694, 694], "q = (1/2, 1/2, 0)": [-22, -13, -13, 14, 20, 26, 32, 33, 37, 41, 48, 50, 52, 56, 56, 58, 67, 70, 70, 71, 81, 83, 87, 93, 119, 122, 148, 150, 155, 156, 167, 168, 178, 179, 200, 202, 204, 205, 210, 212, 244, 246, 249, 250, 250, 259, 270, 273, 275, 283, 302, 305, 308, 310, 320, 324, 331, 333, 348, 348, 400, 401, 452, 452, 516, 520, 536, 541, 552, 554, 560, 566, 572, 578, 578, 589, 593, 596, 639, 643, 685, 687, 694, 695], "q = (0, 1/2, 1/2)": [-21, -21, 18, 18, 24, 24, 31, 31, 33, 33, 50, 50, 54, 54, 56, 56, 61, 61, 72, 72, 90, 90, 99, 99, 103, 103, 126, 126, 175, 175, 189, 189, 197, 197, 202, 202, 207, 207, 213, 213, 239, 239, 246, 246, 250, 250, 276, 276, 281, 281, 294, 294, 298, 298, 313, 313, 339, 339, 345, 345, 399, 399, 458, 458, 501, 501, 544, 544, 556, 556, 563, 563, 566, 566, 588, 588, 589, 589, 653, 653, 680, 680, 697, 697]}, "dispersion_cm-1": {"(ζ, 0, 0)": {"ζ = 0": [-38, -19, -16, 0, 0, 0, 29, 34, 35, 41, 43, 48, 50, 51, 53, 54, 59, 61, 62, 63, 80, 85, 87, 92, 106, 111, 121, 143, 149, 169, 187, 192, 198, 198, 200, 203, 207, 221, 222, 230, 241, 245, 246, 246, 247, 253, 269, 269, 282, 283, 298, 299, 302, 305, 307, 313, 339, 339, 348, 349, 394, 401, 446, 464, 495, 529, 540, 542, 553, 556, 560, 563, 580, 582, 586, 589, 593, 593, 611, 635, 680, 689, 691, 701], "ζ = 1/2*": [-32, -31, 8, 18, 30, 32, 35, 37, 43, 46, 48, 51, 57, 58, 59, 59, 66, 67, 75, 76, 86, 88, 89, 92, 117, 125, 147, 148, 149, 149, 155, 156, 192, 194, 200, 202, 207, 207, 209, 210, 242, 244, 244, 247, 252, 260, 272, 273, 279, 282, 299, 303, 310, 310, 319, 323, 332, 333, 348, 349, 400, 400, 452, 452, 515, 518, 538, 544, 552, 555, 559, 567, 571, 576, 579, 590, 591, 593, 639, 641, 686, 687, 694, 694], "ζ = 1": [-37, -17, 19, 21, 24, 26, 32, 33, 35, 42, 45, 45, 47, 47, 56, 62, 65, 67, 69, 79, 92, 96, 100, 101, 107, 111, 119, 142, 149, 168, 178, 194, 196, 197, 202, 202, 204, 204, 222, 223, 230, 243, 247, 250, 253, 258, 263, 267, 279, 290, 291, 293, 302, 305, 306, 311, 337, 338, 349, 349, 394, 402, 446, 466, 495, 517, 535, 547, 550, 554, 558, 560, 561, 568, 587, 588, 591, 591, 650, 676, 678, 682, 694, 700]}, "(0, ζ, 0)": {"ζ = 0": [-38, -19, -16, 0, 0, 0, 29, 34, 35, 41, 43, 48, 49, 51, 53, 54, 54, 59, 62, 65, 72, 85, 92, 101, 106, 111, 133, 143, 169, 180, 190, 192, 198, 198, 200, 200, 203, 207, 222, 230, 231, 245, 246, 246, 247, 253, 269, 274, 280, 282, 289, 298, 299, 302, 307, 313, 339, 339, 348, 349, 394, 402, 450, 464, 495, 518, 529, 553, 556, 560, 563, 564, 567, 580, 586, 589, 593, 593, 611, 664, 680, 683, 691, 701], "ζ = 1/2*": [-23, -21, 13, 18, 21, 27, 31, 31, 32, 37, 42, 51, 54, 57, 58, 59, 61, 66, 69, 70, 86, 94, 98, 100, 102, 104, 124, 127, 172, 178, 186, 195, 195, 197, 201, 204, 207, 208, 211, 217, 238, 243, 245, 246, 249, 250, 275, 277, 281, 283, 292, 296, 297, 298, 313, 313, 339, 340, 345, 345, 399, 400, 457, 459, 501, 501, 542, 552, 553, 554, 560, 565, 566, 567, 586, 588, 590, 593, 648, 657, 679, 681, 697, 697], "ζ = 1": [-37, -17, 19, 21, 24, 26, 32, 33, 35, 42, 45, 45, 47, 47, 56, 62, 65, 67, 69, 79, 92, 96, 100, 101, 107, 111, 119, 142, 149, 168, 178, 194, 196, 197, 202, 202, 204, 204, 222, 223, 230, 243, 247, 250, 253, 258, 263, 267, 279, 290, 291, 293, 302, 305, 306, 311, 337, 338, 349, 349, 394, 402, 446, 466, 495, 517, 535, 547, 550, 554, 558, 560, 561, 568, 587, 588, 591, 591, 650, 676, 678, 682, 694, 700]}, "(0, 0, ζ)": {"ζ = 0": [-38, -19, -16, 0, 0, 0, 29, 34, 36, 41, 43, 48, 49, 51, 53, 54, 59, 62, 63, 72, 80, 85, 92, 106, 111, 111, 121, 143, 149, 169, 180, 192, 198, 198, 200, 203, 204, 207, 221, 222, 230, 245, 246, 246, 247, 253, 269, 269, 274, 287, 289, 298, 300, 302, 307, 313, 339, 339, 348, 349, 394, 401, 446, 464, 495, 518, 529, 540, 556, 559, 560, 563, 567, 580, 582, 586, 589, 593, 611, 676, 680, 683, 691, 701], "ζ = 1/2*": [-37, -20, 6, 14, 20, 26, 26, 31, 36, 38, 44, 48, 49, 50, 54, 58, 63, 63, 64, 81, 83, 94, 94, 103, 108, 111, 121, 142, 150, 169, 179, 193, 197, 197, 200, 203, 204, 206, 222, 223, 230, 243, 247, 248, 253, 253, 266, 268, 277, 289, 289, 297, 301, 304, 307, 312, 338, 338, 348, 349, 394, 401, 446, 465, 495, 518, 531, 541, 557, 557, 559, 562, 564, 568, 585, 588, 591, 592, 633, 675, 680, 683, 692, 700], "ζ = 1": [-37, -17, 19, 21, 24, 26, 32, 33, 35, 42, 45, 45, 47, 47, 56, 62, 65, 67, 69, 79, 92, 96, 100, 101, 107, 111, 119, 142, 149, 168, 178, 194, 196, 197, 202, 202, 204, 204, 222, 223, 230, 243, 247, 250, 253, 258, 263, 267, 279, 290, 291, 293, 302, 305, 306, 311, 337, 338, 349, 349, 394, 402, 446, 466, 495, 517, 535, 547, 550, 554, 558, 560, 561, 568, 587, 588, 591, 591, 650, 676, 678, 682, 694, 700]}}, "density_of_states": {"bin_width_cm-1": 40, "percent_of_modes": [8, 13, 6, 4, 7, 7, 10, 8, 5, 1, 1, 2, 2, 6, 9, 1, 2, 4], "percent_imaginary": 2.7}, "mean_frequency_cm-1": null, "zero_point_energy_meV_per_atom": null, "vibrational_entropy_J_per_K_mol_atoms": null, "isochoric_heat_capacity_J_per_K_mol_atoms": null}, "structure": {"cell": {"a": 7.853, "b": 10.097, "c": 11.927}, "sites": [["Ga", "4a", 0, 0, 0.25], ["Ta", "8j", 0.1143, 0.3144, 0], ["F", "4d", 0.5, 0, 0], ["F", "8j", 0.1342, 0.7103, 0], ["F", "16k", 0.0993, 0.181, 0.1115], ["F", "16k", 0.2376, 0.4038, 0.1129]], "relaxed_in": "r²SCAN", "starting_structure": "a calculated one from the Alexandria database"}, "ground_state": {"method": "r²SCAN", "program": "our DFT code", "energy_above_hull_meV_per_atom": 58, "magnetic_order": "none"}, "notes_on_the_results": {"notes": ["There are imaginary modes at 5 of the 5 wavevectors that were calculated. The lowest calculated mode is 38i cm⁻¹ at Γ. It has 100% of its kinetic energy on F. F moves furthest. So the crystal would distort at 0 K, unless zero-point motion prevents it. Heat can make such a structure stable, which harmonic phonons can't show.", "The optical frequencies at Γ are without the shift of the longitudinal modes, which takes none above the highest.", "The sums over the modes don't count as values, since they need every mode to be real. With every imaginary mode, which is 2.7% of all, taken as a real one of the same size, the sums over the zone give a mean frequency of 279 cm⁻¹, a zero-point energy of 51.8 meV per atom, and at 298 K an entropy of 30.4 and a heat capacity of 20.6 J/(K·mol of atoms). The lowest gap in the spectrum runs from 350 to 394 cm⁻¹."]}, "run_times": {"this_property": ["Our DFT code, r²SCAN single point (28 atoms, 32 k-points): 28 s on 4 vCPUs (AMD EPYC).", "Our DFT code, r²SCAN single point, 106 runs: from 12 s (28 atoms, 32 k-points) to 50 s (56 atoms, 16 k-points) on 16 vCPUs, summing to 43 min.", "Our DFT code, r²SCAN DFPT permittivity and Born charges with their ground state (28 atoms, 3×3×3 k-mesh, further k-points of its own for the field's response): 27 s on 16 vCPUs (AMD EPYC).", "phonopy, phonon spectrum and thermal properties from given force constants (28 atoms): 7 s on 4 vCPUs (AMD EPYC).", "phonopy, phonon density of states from given force constants (28 atoms): 3 s on 4 vCPUs (AMD EPYC).", "phonopy, phonon dispersion from given force constants (28 atoms): 2 s on 4 vCPUs (AMD EPYC).", "Together these used 12 vCPU-hours."]}}